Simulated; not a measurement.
{"formula": "Zr6MoAu", "space_group": "I4/mmm", "property": "plasma frequency and Fermi velocity", "method": {"name": "r²SCAN", "program": "The DFT code and BoltzTraP2 26.3.1", "known_error": "In our tests on 28 metals, its plasma frequencies missed the measured ones by 13% in the median and were mostly too high, most of all in the magnets Fe and FeSn, at 1.7 and 2.6 times the measured."}, "notes": ["BoltzTraP2 interpolated the bands from 739 irreducible k-points. The sums over the Fermi surface are at 300 K, without spin–orbit coupling. The plasma frequency is Drude's, unscreened. All electrons are taken to have one mean free path λ, which isn't calculated. Correlations that make electrons heavier are left out."], "structure": {"cell": {"a": 4.703, "c": 15.282}, "sites": [["Zr", "4e", 0, 0, 0.2435], ["Zr", "8g", 0, 0.5, 0.1121], ["Mo", "2a", 0, 0, 0], ["Au", "2b", 0, 0, 0.5]], "relaxed_in": "r²SCAN", "starting_structure": "a calculated one from the Alexandria database"}, "values": {"plasma_frequency_eV": 3.53, "rms_fermi_velocity_1e5_m_per_s": 3.36, "resistivity_times_mean_free_path_1e-16_ohm_m2": 14.1, "lowest_plasma_frequency_eV": 3.08, "highest_plasma_frequency_eV": 3.74, "resistivity_times_mean_free_path_along_best_axis_1e-16_ohm_m2": 12.7, "resistivity_times_mean_free_path_along_worst_axis_1e-16_ohm_m2": 17.9}, "ground_state": {"method": "r²SCAN", "program": "dft", "energy_above_hull_meV_per_atom": 89, "magnetic_order": "none"}, "notes_on_the_results": {"notes": ["The plasma frequency is 3.74 eV in the ab plane and 3.08 along c, with a root mean square of 3.53. On their own k-mesh, these sums have 0.89 states per eV and atom at the Fermi level.", "The resistivity times λ is 12.7 × 10⁻¹⁶ Ω m² in the ab plane and 17.9 along c, with a harmonic mean of 14.1."]}, "run_times": {"this_property": ["r²SCAN single point with band energies, 2 runs (8 atoms, 288 k-points): 17 s (bands at 48 k-points) and 20 s (bands at 117 k-points) on 4 vCPUs (AMD EPYC).", "r²SCAN single point with band energies, 5 runs (8 atoms, 288 k-points): from 9 s (bands at 278 k-points) to 20 s (bands at 739 k-points) on 16 vCPUs (AMD EPYC), summing to 68 s.", "BoltzTraP2, band interpolation and Boltzmann transport, 4 runs (8 atoms, 10 bands): from 4 s (278 irreducible k-points) to 8 s (739 irreducible k-points) on 4 vCPUs, summing to 23 s.", "Together these used 22 vCPU-minutes."]}}